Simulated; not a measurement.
{"formula": "NaB12CP", "space_group": "Ima2", "property": "spin–orbit splittings at the band edges", "method": {"name": "r²SCAN with spin–orbit coupling", "program": "dft", "known_error": "In our tests on 11 semiconductors with no atom heavier than tellurium, r²SCAN's split-off energies were typically 5% under the measured ones (in Carrier and Wei, arXiv:cond-mat/0403409), while its gaps are usually too narrow, and its spin splittings have had only one test against measurement (Sakano et al., arXiv:1205.3005)."}, "notes": ["The bands, and so the gap, were made self-consistent with spin–orbit coupling, with no atom moved.", "Coordinates of k are in the reciprocal axes of the conventional cell.", "The remaining notes are on the crystal's structure and ground state.", "The gap in r²SCAN is typically 20 to 30% too narrow, by our tests."], "values": {"r²SCAN_gap_without_the_coupling_eV": 2.78, "r²SCAN_gap_with_the_coupling_eV": 2.78, "valence_top_at": "zone-boundary point k = (0, 0, 1)", "conduction_bottom_at": "zone-boundary point k = (0.5, 0.5, 0)", "valence_spin_splitting_meV": 0, "valence_spin_splitting_coefficient_α_eV_Å": "under 0.05", "conduction_spin_splitting_meV": 0, "conduction_spin_splitting_coefficient_α_eV_Å": "under 0.05"}, "structure": {"cell": {"a": 5.754, "b": 8.201, "c": 10.252}, "sites": [["Na", "4b", 0.25, 0.0877, 0], ["B", "4b", 0.25, 0.5717, 0.1528], ["B", "4b", 0.25, 0.5934, 0.8315], ["B", "4b", 0.25, 0.7153, 0.4103], ["B", "4b", 0.25, 0.726, 0.5764], ["B", "8c", 0.0067, 0.1968, 0.6612], ["B", "8c", 0.0067, 0.713, 0.8225], ["B", "8c", 0.0871, 0.5918, 0.6847], ["B", "8c", 0.0908, 0.5838, 0.3025], ["C", "4b", 0.25, 0.1198, 0.5969], ["P", "4b", 0.25, 0.115, 0.4134]], "relaxed_in": "r²SCAN", "starting_structure": "a guess, made by putting other elements into another crystal's structure, and relaxing or resizing it with learned potentials"}, "ground_state": {"method": "r²SCAN", "program": "dft", "energy_above_hull_meV_per_atom": 0, "magnetic_order": "none"}, "notes_on_the_results": {"notes": ["Without the coupling, neither edge is a threefold level that lies clear of the other bands, so no split-off energy is given.", "Spins at the valence edge: the band's two branches lie within 1 meV of each other. Near the zone-boundary point k = (0, 0, 1) they have no splitting that is linear in k, or one with a coefficient under 0.05 eV Å.", "Spins at the conduction edge: the band's two branches lie within 1 meV of each other. Near the zone-boundary point k = (0.5, 0.5, 0) they have no splitting that is linear in k, or one with a coefficient under 0.05 eV Å."]}, "run_times": {"this_property": ["r²SCAN+SOC single point with band energies (30 atoms, 45 k-points, with a search for the band edges over many further k-points): 68 s on 16 vCPUs (Intel Xeon)."]}}